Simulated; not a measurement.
{"formula": "TaFeB2", "space_group": "Pnma", "property": "Bader charges", "method": {"name": "r²SCAN, with Bader's analysis of the density", "program": "our DFT code", "known_error": "In our tests on over 100 crystals, our DFT code's and VASP's mean charges of an element differed by 0.01 e in the median, and by about 0.3 e at most, in perchlorates, where our DFT code's match a calculation with all the electrons."}, "notes": ["A Bader charge is not an oxidation state: in a salt it's usually smaller, and in an alloy it also counts how the atoms share the space.", "Our own script averages the atoms' charges, and gives any maximum of the density on a bond between two like atoms of a non-metal or metalloid to those atoms.", "Electrons between the atoms, as in an electride, count as an atom's unless the density has a maximum there.", "The values leave out spin–orbit coupling.", "The remaining notes are on the crystal's structure and ground state.", "r²SCAN can give a metal moments that are too large, or that the real one lacks, and can choose the wrong order."], "values": {"mean_charges_e": {"Ta": 1.58, "Fe": 0.16, "B": -0.87}, "mean_basin_volumes_Å3": {"Ta": 11.8, "Fe": 9.9, "B": 8.5}}, "structure": {"cell": {"a": 6.132, "b": 3.062, "c": 8.246}, "sites": [["Ta", "4c", 0.1368, 0.25, 0.1343], ["Fe", "4c", 0.4909, 0.25, 0.8902], ["B", "4c", 0.1633, 0.25, 0.8305], ["B", "4c", 0.25, 0.25, 0.4239]], "relaxed_in": "r²SCAN", "starting_structure": "a calculated one from the Open Quantum Materials Database"}, "ground_state": {"method": "r²SCAN", "program": "our DFT code", "energy_above_hull_meV_per_atom": 0, "magnetic_order": "antiferromagnetic"}, "run_times": {"this_property": ["Our DFT code, r²SCAN single point with Bader charges (16 atoms, 528 k-points, spin-polarised): 54 s on 16 vCPUs (AMD EPYC)."]}}